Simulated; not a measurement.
{"material": "amorphous SiO₂/largely crystalline HfO₂ with an oxide layer of 50% Eu and 50% Zr", "family": "dipole layers between amorphous silica and largely crystalline hafnia", "design": {"dopant": "Zr", "codopant": "Eu", "share": 50}, "added_cations_1e14_per_cm2": {"Eu": 3.63, "Zr": 3.63}, "method": "Learned potentials made this structure. NEP89 quenched the two films, and PET-MAD relaxed them, and then, with every mass set to 25 u, melted the middle of the stack at 5000 K, held it at 3200 K for 4.5 ps, cooled it to 1400 K in 9 ps and then to 100 K, and relaxed it. r²SCAN in VASP at 420 eV (PAW, Γ point, dipole correction) then relaxed it for up to 12 steps, towards 0.12 eV/Å. Atoms tagged 0 stayed where the potentials put them, and those tagged 2 moved as one body. A threshold shift is the vacuum step of a blank, which is the same stack with a layer of HfO₂, less this stack's. The learned potential is poor for open 4f shells, so it melted Y in place of Eu, and only the DFT relaxation tells the two apart. There Eu is trivalent, with its 4f electrons held in the core, so their levels are left out of the gap. Our DFT code has no PAW file of Eu, Gd or Yb with 4f in the core, so VASP calculated these cells. The undoped ones are our DFT code's.", "check_against_measurements": "This method missed its check: for six elements, differences between mean shifts were 0.32 V off, where 0.25 was allowed and predicting no change gives 0.44. That supports a large change's direction, and not its size. The other quantities are unchecked. No measured shift was compared for Eu. No measured shift was compared for Zr.", "limits": "There is no silicon channel, gate metal or fixed charge, and the layer was put at the interface by hand. The potentials have no explicit long-range electrostatics. PET-MAD's energies favour large dipoles more than r²SCAN's do, so it probably exaggerates differences between layers. The slab's free faces can set its gap. The melt's height is fixed by an assumed volume for each oxide, which the added thickness mostly repeats.", "note": "This is one small glass. Its step scatters from glass to glass by 0.6 to 1.2 V, depending on the layer, so only the mean of many is a prediction. A state's shares are of its weight inside VASP's PAW spheres, and another division would give other shares.", "zero_of_the_shifts": "The blank only adds HfO₂ to HfO₂, which should shift nothing, yet its vacuum step lies 0.26 ± 0.05 V from that of the stack with no layer, for an unknown cause. So the zero of these shifts is unsure by about that much, and those from the blank were mostly more negative than the measured ones.", "threshold_shift_of_all_cells_V": {"mean": -0.274, "standard_error": 0.07, "cells": 127, "mean_from_the_stack_with_no_layer": -0.013}, "r2SCAN": {"vacuum_step_hafnia_less_silica_eV": -0.639, "slab_gap_eV": 4.165, "highest_filled_state_shares": {"O": 0.95, "Si": 0.0, "Hf": 0.05, "Eu": 0.0, "Zr": 0.0}, "lowest_empty_state_shares": {"O": 0.15, "Si": 0.01, "Hf": 0.04, "Eu": 0.13, "Zr": 0.68}, "threshold_shift_V": -0.783, "largest_force_left_eV_per_angstrom": 1.7, "dopants": {"Eu": {"effective_coordination_number": 5.82, "oxygen_bond_angstrom": 2.345, "share_of_its_oxygens_on_Si": 0.7, "share_of_its_oxygens_on_Hf": 0.35}, "Zr": {"effective_coordination_number": 5.44, "oxygen_bond_angstrom": 2.108, "share_of_its_oxygens_on_Si": 0.36, "share_of_its_oxygens_on_Hf": 0.59}}, "Si_O_Si_bridges": 40, "oxygens_on_one_Si": 16, "O_O_bonds": 0}, "structure_from_the_learned_potentials": {"cell_angstrom": [10.5, 10.5, 29.0], "elements": "O O Si O O O O O O Si Si O Si Si Si O O O Si O O O Si O O O Si Si O O Si O O O Si O Si O O Si O O O O O Si O Si O Si Si O O Si Si Si O O O O O Si O O O O Si Si O O O O Hf Hf O Hf O O Hf O Hf O O Hf Hf O Hf O Hf O O O O O O Hf O O O O O Hf O Hf O O Hf Hf O O Hf O O O O O O O O O Hf O O O O Hf O O Hf Hf Hf O O Hf O Hf Hf O O O O O Hf O Eu Eu Eu O O O Zr Zr Zr O O Zr O O O O O O O O Eu O", "tags": "1000010001111101010001000001111010010001110111011001110010010001001010101112121211112221212222111111221111212121222121221211221211112222222211221111111111111111111111", "positions_angstrom": [[5.275, 4.275, 10.045], [2.27, 1.735, 8.28], [4.449, 5.534, 6.083], [8.019, 7.15, 5.09], [8.524, 3.012, 6.314], [0.182, 4.888, 10.43], [5.318, 6.712, 5.342], [0.569, 9.319, 8.53], [6.514, 10.289, 7.58], [2.926, 0.77, 9.522], [6.514, 9.107, 15.429], [5.796, 8.624, 9.652], [9.903, 1.476, 13.858], [0.372, 0.931, 11.253], [6.81, 8.898, 8.398], [10.456, 2.064, 15.264], [5.598, 1.404, 5.717], [8.323, 9.036, 9.037], [6.651, 0.181, 5.982], [6.735, 7.722, 7.288], [9.37, 0.597, 7.734], [0.617, 1.502, 12.783], [8.494, 4.187, 7.427], [1.124, 5.967, 8.206], [9.398, 8.479, 6.781], [2.342, 7.92, 7.059], [1.857, 1.486, 6.692], [9.783, 3.593, 10.077], [6.031, 0.01, 12.059], [5.217, 8.18, 14.915], [7.69, 3.32, 12.4], [7.057, 4.287, 8.127], [1.187, 3.148, 18.022], [2.818, 5.676, 5.989], [5.484, 4.293, 8.472], [4.732, 4.757, 14.519], [4.62, 2.615, 6.215], [8.17, 0.663, 5.545], [8.886, 5.684, 7.011], [5.201, 8.005, 11.061], [0.046, 7.808, 13.054], [3.723, 4.372, 12.178], [1.88, 10.378, 6.46], [4.48, 6.572, 10.806], [0.034, 2.216, 10.349], [1.389, 5.716, 9.763], [4.791, 5.529, 7.678], [3.367, 4.95, 13.661], [3.925, 8.77, 11.836], [1.972, 9.331, 7.694], [1.638, 6.504, 6.739], [8.469, 3.71, 11.021], [4.317, 1.537, 13.218], [4.043, 5.029, 10.75], [9.27, 1.555, 6.41], [6.573, 7.714, 5.668], [2.747, 4.836, 9.825], [0.367, 1.914, 6.133], [4.869, 4.063, 5.483], [8.466, 0.703, 18.326], [4.868, 2.918, 7.817], [9.285, 6.987, 6.129], [3.149, 9.836, 8.686], [7.435, 4.552, 13.411], [9.59, 3.572, 8.455], [6.321, 9.27, 5.196], [5.198, 1.4, 11.818], [9.541, 9.507, 8.037], [1.814, 0.419, 10.677], [3.066, 2.214, 5.895], [2.173, 4.169, 14.395], [0.346, 6.641, 5.737], [4.965, 4.413, 19.727], [8.462, 4.61, 19.807], [10.204, 0.458, 20.28], [3.184, 0.757, 22.373], [6.64, 0.497, 20.217], [8.434, 9.849, 21.894], [4.954, 9.684, 19.704], [6.683, 7.444, 23.907], [10.175, 1.829, 18.738], [6.891, 2.826, 16.357], [10.224, 5.788, 20.169], [3.222, 1.844, 18.371], [10.184, 6.005, 22.384], [3.18, 4.631, 23.858], [8.438, 3.34, 23.48], [2.9, 6.488, 13.412], [4.936, 8.592, 23.478], [6.844, 8.471, 19.599], [1.436, 7.121, 22.092], [4.933, 1.875, 22.087], [4.935, 7.123, 22.089], [3.182, 9.881, 23.841], [9.928, 8.548, 19.355], [8.36, 9.766, 19.793], [2.025, 9.237, 14.046], [1.366, 0.65, 18.316], [9.704, 10.343, 11.315], [1.654, 8.306, 18.212], [10.183, 7.443, 23.907], [3.184, 6.004, 22.384], [3.191, 0.493, 20.128], [1.399, 4.431, 19.768], [4.956, 0.626, 18.23], [8.576, 2.198, 13.244], [6.683, 6.007, 22.381], [0.121, 8.853, 14.658], [10.188, 2.19, 23.901], [4.912, 3.105, 18.126], [8.434, 8.595, 23.479], [1.569, 5.786, 18.201], [8.439, 4.599, 21.901], [1.438, 1.875, 22.082], [1.43, 9.846, 21.894], [4.87, 5.828, 18.272], [6.686, 9.887, 23.85], [4.744, 8.308, 18.171], [4.94, 9.848, 21.895], [10.189, 4.633, 23.858], [1.477, 9.68, 19.722], [3.184, 2.187, 23.907], [6.7, 5.744, 20.182], [3.106, 3.257, 19.84], [4.93, 4.597, 21.901], [4.934, 3.34, 23.482], [10.118, 4.698, 16.058], [6.685, 4.634, 23.852], [3.22, 7.099, 18.745], [6.507, 7.12, 18.022], [10.438, 7.058, 18.074], [3.173, 5.738, 20.277], [8.433, 7.124, 22.09], [10.186, 0.756, 22.374], [6.684, 2.193, 23.903], [1.434, 8.59, 23.478], [6.684, 0.758, 22.375], [3.187, 7.441, 23.91], [10.184, 9.885, 23.849], [8.436, 1.874, 22.087], [10.259, 7.802, 16.272], [10.208, 3.221, 20.154], [1.437, 3.339, 23.48], [1.434, 4.595, 21.899], [7.967, 9.506, 12.365], [4.226, 9.85, 13.79], [4.985, 2.543, 15.228], [6.305, 2.598, 11.901], [7.656, 8.556, 14.354], [9.48, 10.431, 14.157], [8.208, 4.463, 16.458], [1.21, 3.426, 15.934], [6.661, 1.938, 18.341], [6.933, 5.975, 16.165], [6.458, 7.746, 12.059], [1.983, 7.845, 12.356], [3.069, 2.262, 16.319], [3.212, 8.502, 20.186], [6.752, 3.253, 19.859], [1.572, 7.081, 10.592], [7.049, 8.706, 16.9], [8.485, 5.982, 18.17], [4.238, 1.293, 10.423], [5.89, 0.117, 15.192], [6.382, 6.413, 14.041], [8.658, 3.317, 18.15]]}, "structure_after_r2SCAN": {"cell_angstrom": [10.5, 10.5, 29.0], "elements": "O O Si O O O O O O Si Si O Si Si Si O O O Si O O O Si O O O Si Si O O Si O O O Si O Si O O Si O O O O O Si O Si O Si Si O O Si Si Si O O O O O Si O O O O Si Si O O O O Hf Hf O Hf O O Hf O Hf O O Hf Hf O Hf O Hf O O O O O O Hf O O O O O Hf O Hf O O Hf Hf O O Hf O O O O O O O O O Hf O O O O Hf O O Hf Hf Hf O O Hf O Hf Hf O O O O O Hf O Eu Eu Eu O O O Zr Zr Zr O O Zr O O O O O O O O Eu O", "tags": "1000010001111101010001000001111010010001110111011001110010010001001010101112121211112221212222111111221111212121222121221211221211112222222211221111111111111111111111", "positions_angstrom": [[5.176, 4.44, 10.011], [2.27, 1.735, 8.28], [4.449, 5.534, 6.083], [8.019, 7.15, 5.09], [8.524, 3.012, 6.314], [-0.119, 5.2, 10.384], [5.318, 6.712, 5.342], [0.569, 9.319, 8.53], [6.514, 10.289, 7.58], [2.974, 0.788, 9.484], [6.769, 8.926, 15.061], [5.683, 8.821, 9.517], [9.629, 1.193, 13.735], [0.498, 1.188, 11.245], [6.81, 8.898, 8.398], [10.111, 1.359, 15.3], [5.598, 1.404, 5.717], [8.33, 9.008, 9.073], [6.651, 0.181, 5.982], [6.735, 7.722, 7.288], [9.37, 0.597, 7.734], [0.537, 1.576, 12.9], [8.494, 4.187, 7.427], [1.124, 5.967, 8.206], [9.398, 8.479, 6.781], [2.342, 7.92, 7.059], [1.857, 1.486, 6.692], [9.784, 3.719, 10.064], [6.462, 0.104, 11.44], [5.353, 8.169, 14.595], [7.633, 3.215, 12.263], [7.057, 4.287, 8.127], [1.32, 2.689, 16.918], [2.818, 5.676, 5.989], [5.484, 4.293, 8.472], [4.413, 5.196, 14.593], [4.62, 2.615, 6.215], [8.17, 0.663, 5.545], [8.886, 5.684, 7.011], [5.065, 8.189, 10.896], [-0.208, 7.922, 12.407], [4.31, 5.059, 12.199], [1.88, 10.378, 6.46], [4.156, 6.932, 10.277], [0.373, 2.616, 10.501], [1.246, 5.866, 9.801], [4.791, 5.529, 7.678], [3.253, 5.245, 13.478], [3.956, 8.941, 11.877], [1.972, 9.331, 7.694], [1.638, 6.504, 6.739], [8.381, 3.537, 10.865], [4.385, 1.151, 12.916], [3.998, 5.356, 10.616], [9.27, 1.555, 6.41], [6.573, 7.714, 5.668], [2.5, 4.852, 10.183], [0.367, 1.914, 6.133], [4.869, 4.063, 5.483], [8.359, 0.274, 17.153], [4.868, 2.918, 7.817], [9.285, 6.987, 6.129], [3.149, 9.836, 8.686], [7.494, 4.502, 13.241], [9.59, 3.572, 8.455], [6.321, 9.27, 5.196], [5.331, 1.218, 11.581], [9.541, 9.507, 8.037], [1.921, 0.55, 10.737], [3.066, 2.214, 5.895], [2.45, 3.855, 13.704], [0.346, 6.641, 5.737], [4.871, 3.904, 18.619], [8.446, 4.007, 18.68], [10.067, 0.057, 19.097], [3.108, 0.336, 21.226], [6.57, 0.086, 19.063], [8.358, 9.427, 20.747], [4.878, 9.224, 18.669], [6.606, 7.022, 22.76], [10.085, 1.344, 17.454], [6.775, 2.721, 15.34], [10.202, 5.329, 19.106], [3.098, 1.327, 17.367], [10.107, 5.583, 21.237], [3.104, 4.209, 22.71], [8.361, 2.918, 22.333], [2.48, 6.607, 13.179], [4.859, 8.17, 22.331], [6.65, 8.002, 18.914], [1.359, 6.699, 20.944], [4.856, 1.454, 20.94], [4.858, 6.701, 20.942], [3.106, 9.459, 22.694], [9.872, 8.132, 18.386], [8.184, 9.299, 18.592], [1.583, 9.171, 13.899], [1.308, 0.157, 17.212], [9.797, 10.689, 11.016], [1.553, 7.849, 17.134], [10.106, 7.021, 22.76], [3.108, 5.582, 21.237], [3.073, 0.062, 19.063], [1.382, 3.951, 18.681], [4.792, 0.14, 17.172], [8.494, 2.158, 13.144], [6.607, 5.586, 21.234], [-0.358, 8.486, 14.218], [10.112, 1.769, 22.753], [4.678, 2.646, 16.866], [8.358, 8.173, 22.332], [1.525, 5.319, 17.159], [8.363, 4.178, 20.754], [1.362, 1.453, 20.935], [1.353, 9.425, 20.746], [4.795, 5.365, 17.305], [6.61, 9.465, 22.703], [4.75, 7.826, 17.177], [4.863, 9.426, 20.748], [10.112, 4.211, 22.711], [1.335, 9.23, 18.633], [3.108, 1.766, 22.76], [6.653, 5.281, 19.047], [3.09, 2.788, 18.811], [4.853, 4.175, 20.754], [4.857, 2.918, 22.335], [10.16, 4.039, 14.784], [6.608, 4.212, 22.705], [3.15, 6.661, 17.675], [6.451, 6.595, 17.331], [10.389, 6.543, 17.264], [3.092, 5.296, 19.176], [8.356, 6.702, 20.943], [10.11, 0.334, 21.227], [6.608, 1.772, 22.756], [1.358, 8.169, 22.331], [6.608, 0.336, 21.228], [3.11, 7.019, 22.763], [10.107, 9.463, 22.702], [8.359, 1.453, 20.94], [10.019, 6.967, 15.415], [10.185, 2.779, 18.922], [1.36, 2.918, 22.333], [1.358, 4.174, 20.752], [8.162, 9.238, 11.713], [3.969, 9.994, 14.31], [4.714, 2.893, 14.527], [6.128, 2.658, 11.967], [7.844, 8.249, 13.954], [9.176, 10.179, 13.607], [8.229, 4.213, 15.389], [1.172, 2.798, 14.896], [6.575, 1.434, 17.017], [6.927, 5.792, 15.516], [6.37, 7.632, 11.667], [1.896, 8.202, 12.107], [2.977, 1.39, 15.22], [3.103, 8.074, 19.075], [6.639, 2.8, 18.542], [1.467, 7.324, 10.392], [7.362, 8.472, 16.535], [8.56, 5.417, 17.217], [4.343, 1.284, 10.226], [6.269, -0.023, 14.998], [6.178, 6.365, 13.536], [8.652, 2.846, 16.975]]}, "run_times": ["melt and quench of 2 cells with the learned potential PET-MAD, 64 runs (166 atoms): 3,130 to 5,239 s each on 4 vCPUs (AMD EPYC, Intel Xeon).", "r²SCAN relaxation in VASP, 128 runs (166 atoms): 823 to 12,157 s each on 16 vCPUs (AMD EPYC, Intel Xeon).", "HSE06 single point in VASP, 4 runs (166 atoms): 1,653 to 2,322 s each on 16 vCPUs (AMD EPYC, Intel Xeon)."]}